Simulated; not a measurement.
{"formula": "Ge2TeSe", "space_group": "Pm", "property": "dielectric response", "method": {"name": "r²SCAN perturbation theory for the field, and r²SCAN+rVV10 finite displacements for the vibrations, at 0 K", "program": "dft", "known_error": "In our tests against measurements, in r²SCAN, electronic permittivities were typically 5% off (81 crystals)."}, "notes": ["HSE06, or a U, can also open a gap in a crystal that is really a metal, and an insulator's response then doesn't apply to it.", "The remaining notes are on the crystal's structure and ground state.", "The ground state's two gaps alone don't show whether spin–orbit coupling has inverted the bands."], "caution": "The crystal's structure or ground state is in some doubt; see the notes after the results.", "values": {"static_permittivity": null, "electronic_permittivity": null, "ionic_permittivity": null, "refractive_index": null, "principal_refractive_indices": null, "birefringence": null, "reflectance_below_the_gap": null, "electronic_polarisability_Å3_per_formula_unit": null, "static_permittivity_tensor": null, "electronic_permittivity_tensor": null, "born_charges_e": null, "infrared_active_frequencies_cm-1": null, "permittivity_that_each_adds": null, "other_optical_frequencies_cm-1": null, "highest_polar_longitudinal_frequency_cm-1": null}, "structure": {"cell": {"a": 4.276, "b": 4.045, "c": 5.91, "beta": 94.32}, "sites": [["Ge", "1a", 0, 0, 0], ["Ge", "1b", 0.4645, 0.5, 0.4688], ["Te", "1a", 0.9223, 0, 0.5162], ["Se", "1b", 0.3965, 0.5, 0.03]], "relaxed_in": "r²SCAN+rVV10", "starting_structure": "an ordered model of a disordered alloy, made by putting other elements into a structure from the Materials Project or the Crystallography Open Database and relaxing it with the learned potential PET-OMat"}, "ground_state": {"method": "r²SCAN+rVV10", "program": "dft", "energy_above_hull_meV_per_atom": 58, "magnetic_order": "none"}, "notes_on_the_results": {"notes": ["No permittivity is given. In r²SCAN+rVV10 the crystal has no gap, so it screens a steady field completely.", "The crystal has no gap in r²SCAN+rVV10, and a separate run found one of 0.20 eV in HSE06. Band gap in HSE06, with spin–orbit coupling: 0.10 eV, against 0.20 eV without it. With it the least direct gap is 0.11 eV.", "The remaining notes are on the crystal's structure and ground state.", "The ground state's bands, in r²SCAN+rVV10, touch or overlap only slightly, and that functional can close a real gap."]}}